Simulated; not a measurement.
{"step": "MoCl5* + B* → MoCl4* + BCl*", "face": "Mo(321)", "about": "Part of a network of reactions for the thermal atomic layer deposition of Mo on itself. The slab was cut from the crystal at rev-vdW-DF2's lattice (a = 3.149 Å), and is 8.2 Å thick, with its lowest 45% of atoms held. It has narrow (110) terraces, between close-packed steps. In rev-vdW-DF2's tests of this slab with Cl, CO and an adatom, a finer k-mesh than the energies' moved an energy of adsorption by up to 0.02 eV (0.9%), a wider cell (where the site was the same) by 0.010 eV (0.5%), and more held layers by 0.007 eV (0.4%), where the percentages are of those energies' mean size.", "method": "Plane-wave PAW DFT in our DFT code. rev-vdW-DF2 made the structures and vibrations, from starts that learned potentials proposed, and r²SCAN+rVV10, optB88-vdW and RPBE are single points on those structures. optB88-vdW is close kin to rev-vdW-DF2, so their agreement shows little, and RPBE has no dispersion, so it binds large fragments too weakly. A star marks what is adsorbed. Each fragment is alone in its cell on a clean face, where a film that grows is crowded and rough. Energies are electronic, with no zero-point energy unless they say so. The slab is Mo66, with its lowest 30 atoms held, in a cell of 1.11 nm² by 25 Å, with a dipole correction. Its k-mesh is 2×2 shifted for structures and 3×3 for energies, which are extrapolated from a Gaussian smearing of 0.2 eV. Each energy had a search for lower electronic states. rev-vdW-DF2's also tested for a magnet, and the other methods have spin only where it found one. Wavenumbers are with the slab held still, so by the reduced mass the stretch of a bond to one of its atoms is too low, by up to about half where that atom is much the lighter. Reactants and products are each at their lowest found, and apart, from runs that aren't among those timed here. For a metal complex that any cycle doses, a whole silane, H2, O2, O3 and N2O, that is only among the forms in which it lands from the gas. Atoms count as bonded within 1.22 times the sum of their covalent radii plus 0.1 Å, and hollows of different stacking aren't told apart.", "search": "The learned potential PET-MAD began 18 scans and 40 guesses with the bonds half made, and refined the lowest, which it also tried at 24 other places. Another learned potential climbed from 32 copies of the lowest tops. A second search began from a low pose of MoCl5* that DFT had relaxed. DFT tried 1 of the lowest paths, and a lower one may exist. Moves between sites and conformers are taken to be faster than the step. One calculator jumped between all these structures, which is the likely cause of any warning on its trajectory's energy.", "known_errors": ["Against 15 barriers of small molecules on Ru, Rh, Ir and NiAl, derived from measurements (three are those of functionals that match molecular beams, one of them RPBE), the mean absolute error was 0.41 eV (46% of the mean size) in rev-vdW-DF2, 0.50 (55%) in r²SCAN+rVV10, 0.35 (39%) in optB88-vdW and 0.16 (18%) in RPBE. On average rev-vdW-DF2 put the 7 from the gas 0.56 eV (77%) too low, the 5 splittings on the surface 0.29 eV (31%) too low and the 3 recombinations 0.28 eV (22%) too high. In rev-vdW-DF2, 29 differences between them of over 0.2 eV (0.87 on average) were 58% off, and 86% had the right sign. So rev-vdW-DF2 missed our pass mark (0.2 eV and 25%, with differences under 50% off and 85% right in sign). RPBE met it. Trends between faces are barely tested. No measured case had a halogen, a precursor or a large ligand, or was on Mo or a silicide.", "In all 26 whole reactions that were checked against tabulated enthalpies (of metal halides, carbonyls and RuO₄), all four methods put the way from the gaseous precursor to the film too far uphill, by a mean 1.6 to 1.9 eV a molecule (47% to 57% of the mean size). Their spread doesn't show this error, and how it's shared among the steps is unknown.", "A random 162 steps were searched again on PET-MAD alone, about three times as hard and from another seed. In rev-vdW-DF2 its top was over 0.1 eV lower (about 14% of a typical barrier) in 24, and that much higher in 11. Only 10 of the lower ones were converged saddles that lead to the products, and those were at most 0.5 eV lower.", "As a test of the program alone, VASP made r²SCAN+rVV10 single points on the same structures for 1099 steps of smaller fragments without spin. Its barriers differed from our DFT code's by a mean 0.004 eV (0.6% of their mean size), and by at most 0.03."], "outcome": "The top is a saddle that was converged on DFT's forces, with a negative curvature along its mode. DFT relaxations from its two sides gave the structures before and after it. Those could stop at 0.05 eV/Å, so either may be a shelf and no true minimum.", "top_above_the_reactants_eV": {"rev-vdW-DF2": 1.21, "r²SCAN+rVV10": 1.35, "optB88-vdW": 1.17, "RPBE": 1.02, "range": "0.33 eV, 28% of their mean size (0.18 eV without RPBE)"}, "reaction_energy_eV": {"rev-vdW-DF2": -0.39, "r²SCAN+rVV10": -0.39, "optB88-vdW": -0.44, "RPBE": -0.48, "range": "0.09 eV, 21% of their mean size (0.05 eV without RPBE)", "signs": "agree"}, "rates": {"about": "By transition-state theory, at kT/h over the highest in free energy of the top and the two sides, with no tunnelling, diffusion or count of equivalent paths. Where two fragments meet, a constant is per site, and is to be multiplied by both coverages. The adsorbate's atoms vibrate harmonically on a rigid slab, with imaginary modes and those under 50 cm⁻¹ raised to that, which understates the entropy of what is loosely bound.", "°C": [200, 300, 400], "forward": {"rev-vdW-DF2_zero_point_change_to_the_top_eV": -0.01, "rev-vdW-DF2_prefactor_over_the_top_at_300_°C_per_s": "3.0e+12", "log10_rate_constant_per_s": {"rev-vdW-DF2": [-0.3, 2.0, 3.5], "r²SCAN+rVV10": [-1.7, 0.8, 2.5], "optB88-vdW": [0.1, 2.3, 3.8], "RPBE": [1.7, 3.6, 5.0], "range": [3.4, 2.8, 2.5], "range_without_RPBE": [1.8, 1.5, 1.3]}}, "backward": {"rev-vdW-DF2_zero_point_change_to_the_top_eV": 0.01, "rev-vdW-DF2_prefactor_over_the_top_at_300_°C_per_s": "6.2e+11", "log10_rate_constant_per_s": {"rev-vdW-DF2": [-5.3, -2.4, -0.3], "r²SCAN+rVV10": [-6.7, -3.5, -1.3], "optB88-vdW": [-5.4, -2.4, -0.3], "RPBE": [-4.3, -1.5, 0.5], "range": [2.4, 2.0, 1.8], "range_without_RPBE": [1.4, 1.1, 1.0]}}}, "in_rev-vdW-DF2": {"apart": {"MoCl5*": "Mo to 4 Mo; Cl to 2 Mo (×4)", "B*": "B to 4 Mo", "MoCl4*": "Mo to 4 Mo; Cl to 2 Mo (×3); Cl to 1 Mo", "BCl*": "B to 4 Mo; Cl to 1 Mo"}, "along_the_path": {"before": {"eV_against_the_top_on_the_structures_mesh": -0.02, "parting_Mo1–Cl5_Å": 2.5, "forming_Cl5–B7_Å": 2.58, "bonded": "Mo to 3 Mo; Cl to 1 Mo; Cl to 2 Mo (×3); B to 4 Mo"}, "top": {"eV_against_the_top_on_the_structures_mesh": 0.0, "parting_Mo1–Cl5_Å": 2.6, "forming_Cl5–B7_Å": 2.25, "bonded": "Mo to 3 Mo; Cl to 1 Mo; Cl to 2 Mo (×3); B to 4 Mo"}, "after": {"eV_against_the_top_on_the_structures_mesh": -3.62, "parting_Mo1–Cl5_Å": 3.72, "forming_Cl5–B7_Å": 1.86, "bonded": "Mo to 6 Mo; Cl to 2 Mo (×3); Cl to 1 Mo (×2); B to 3 Mo"}}, "at_the_top": {"bonds_to_the_slab_Å": {"Mo1–Mo(s)": [2.56, 2.58, 3.02], "Cl3–Mo(s)": [2.47], "Cl4–Mo(s)": [2.47, 2.65], "Cl5–Mo(s)": [2.61, 2.76], "Cl6–Mo(s)": [2.46, 2.59], "B7–Mo(s)": [2.15, 2.21, 2.33, 2.4]}, "own_bonds_Å": {"Mo1–Cl2": 2.38, "Mo1–Cl3": 2.42, "Mo1–Cl4": 2.54, "Mo1–Cl5": 2.6, "Mo1–Cl6": 2.6, "Cl5–B7": 2.25}, "bader_charge_e": -2.17, "bader_charges_e": {"Mo1": 1.06, "Cl2": -0.55, "Cl3": -0.55, "Cl4": -0.54, "Cl5": -0.52, "Cl6": -0.55, "B7": -0.51}, "work_function_eV": {"clean": 4.45, "with_it": 5.43}, "d_band_centre_of_the_bonded_atoms_when_clean_eV": -0.19, "largest_move_of_a_slab_atom_Å": 0.28, "wavenumbers_cm-1": "46i 52 60 82 98 115 134 138 156 159 188 198 216 223 243 257 281 303 331 376 464", "structure_Å": "Mo1 0.00 0.00 1.73; Cl2 -0.14 -0.59 4.03; Cl3 -2.42 0.04 1.64; Cl4 -0.02 2.49 2.27; Cl5 0.90 -2.43 1.59; Cl6 2.52 0.45 2.16; B7 0.21 -4.06 0.20; Mo(s) 0.20 -0.98 -0.65; Mo(s) -1.73 0.85 -0.59; Mo(s) 1.29 1.56 0.16; Mo(s) -0.79 3.30 0.07; Mo(s) 2.15 -2.94 -0.64; Mo(s) 3.30 -0.51 0.03; Mo(s) -0.80 -3.41 -1.59; Mo(s) 1.29 -5.33 -1.44; Mo(s) -0.75 -6.05 0.02"}}, "notes": ["Past the top further bonds part, to give Mo(BCl)Cl2* + 2 Cl*, so the path doesn't end at the equation's products, and any backward rate follows only from detailed balance."], "run_times": ["a search for a fragment's poses with the learned potential PET-MAD (72 atoms): 1,555 s on 16 vCPUs (AMD EPYC).", "a search for a step's saddles with the learned potential PET-MAD, 2 runs (73 atoms): 967 to 1,942 s each on 16 vCPUs (AMD EPYC, Intel Xeon).", "rev-vdW-DF2 search for a saddle and its ends in our DFT code, with the learned potential PET-MAD choosing the steps, 2 runs (73 atoms): 1,403 to 3,183 s each on 16 vCPUs (AMD EPYC, Intel Xeon).", "rev-vdW-DF2 relaxation of a slab in our DFT code (66 atoms): 29 s on 16 vCPUs (AMD EPYC).", "rev-vdW-DF2 single point on a slab in our DFT code, with a search for lower electronic states, 3 runs (66 to 73 atoms): 16 to 409 s each on 16 vCPUs (AMD EPYC).", "r²SCAN+rVV10 single point on a slab in our DFT code, with a search for lower electronic states, 2 runs (66 to 73 atoms): 117 to 489 s each on 16 vCPUs (AMD EPYC, Intel Xeon).", "optB88-vdW single point on a slab in our DFT code, with a search for lower electronic states, 2 runs (66 to 73 atoms): 36 to 66 s each on 16 vCPUs (AMD EPYC).", "RPBE single point on a slab in our DFT code, with a search for lower electronic states, 2 runs (66 to 73 atoms): 34 to 42 s each on 16 vCPUs (AMD EPYC).", "searches for saddles and their ends with a learned potential, and not DFT (73 atoms): 16 s on one shared H100.", "rev-vdW-DF2 relaxation of a held top in our DFT code, with the learned potential PET-MAD choosing the steps (73 atoms): 80 s on 16 vCPUs (AMD EPYC).", "rev-vdW-DF2 force constants of an adsorbate by finite differences in our DFT code, 2 runs (73 atoms): 262 to 417 s each on 16 vCPUs (AMD EPYC)."]}